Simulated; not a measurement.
{"formula": "HfTi3O8", "space_group": "P-1", "property": "point defect", "of": {"defect": "Ti on Hf's site"}, "method": {"name": "HSE06 supercell at one k-point, with the atoms held where r²SCAN left them after a search in PBEsol, and corrected for its size", "program": "VASP 6.6.1, with our DFT code for the band gap and the permittivities, and pydefect 0.10.1 for the correction", "known_error": "This sort of defect wasn't checked systematically, but donors' levels deeper than 0.1 eV were 0.3 eV from measured ones on average, and anion vacancies' 0.5 eV."}, "notes": ["Charges from +2 to −2 were calculated, in a supercell of 96 atoms whose images lie 10.3 Å apart. There, at one mean-value k-point, away from Γ, VASP relaxed 15 defect structures with PBEsol, and then, with r²SCAN, the best at each charge that the defect held. A relaxation stops, often at its first step in the second functional, once it is predicted to gain under 4 meV more in the first or 8 meV in the second, and that gain is counted. One that runs out of steps may have up to 50 meV left. The size correction (after Kumagai and Oba) uses a static permittivity of 20 to 37 by axis.", "VASP then ran HSE06 on three of the defect's structures and on the perfect cell, with the atoms held. Those are the states that were stable in r²SCAN or might become so, and the hybrid hasn't tested any other charge. The valence-band top is the perfect cell's highest level, moved by r²SCAN's step from its k-point to the true top, and the gap of 4.1 eV is HSE06's by our DFT code. These values leave out spin–orbit coupling, which hardly changes the ground state's gap.", "Where Ti has a partly filled d or f shell, its levels are less sure, since its structures and spins are r²SCAN's, and a hybrid too can misplace such a shell.", "An electron that might trap itself beside it wasn't sought. This Ti has no valence electron left to give once the defect's charge is 0, so at +2 the further holes are on the host's atoms, some of which may have formed a new bond. Only the nearest neighbours are listed, so longer bonds may be left out.", "In such a compound of Ti, HSE06's gap may be too wide as well as too narrow, and the levels' depths err with it.", "The remaining notes are on the crystal's structure and ground state.", "The gap in r²SCAN is typically 20 to 30% too narrow, by our tests."], "caution": "Some of these results are doubtful; see the notes after them.", "structure": {"cell": {"a": 4.891, "b": 5.16, "c": 9.853, "alpha": 91.16, "beta": 90.99, "gamma": 99.23}, "sites": [["Hf", "2i", 0.2148, 0.2923, 0.228], ["Ti", "2i", 0.2172, 0.2761, 0.7245], ["Ti", "2i", 0.2349, 0.7904, 0.5234], ["Ti", "2i", 0.2372, 0.7901, 0.0265], ["O", "2i", 0.0377, 0.0412, 0.3764], ["O", "2i", 0.0461, 0.0427, 0.8702], ["O", "2i", 0.0598, 0.5562, 0.3781], ["O", "2i", 0.0687, 0.5327, 0.881], ["O", "2i", 0.4231, 0.6312, 0.6524], ["O", "2i", 0.4411, 0.1368, 0.5934], ["O", "2i", 0.4409, 0.6567, 0.1605], ["O", "2i", 0.4441, 0.1448, 0.0863]], "relaxed_in": "r²SCAN", "starting_structure": "an ordered model of a disordered alloy, made by putting other elements into a structure from the Materials Project or the Crystallography Open Database and relaxing it with the learned potential PET-OMat"}, "values": {"host_band_gap_eV": 4.06, "stable_charges": [2, 0], "transition_levels": [{"charges": "+2/0", "above_valence_band_eV": 0.91, "below_conduction_band_eV": 3.15}]}, "ground_state": {"method": "r²SCAN", "program": "our DFT code", "energy_above_hull_meV_per_atom": 50, "magnetic_order": "none"}, "notes_on_the_results": {"notes": ["As the Fermi level rises through the gap, the defect's charge goes from +2 to 0. (+2/0) lies 0.91 eV above the valence-band top and 3.15 eV below the conduction-band bottom. It takes more than one electron at once (negative U), and there the charge +1 lies 0.43 eV higher. No negative state was found to be stable in the gap.", "Counting from the valence-band top, the study from r²SCAN's energies, in the same gap, has (+2/0) at 0.65 eV.", "At a charge of 0, it has 7 O at 1.86 to 2.25 Å, where Hf had 7 O at 2.02 to 2.21 Å. At a charge of +2, it has 6 O at 1.88 to 1.99 Å, where Hf had 7 O at 2.02 to 2.21 Å, and lies 0.4 Å off the site, and one O atom has moved 1.1 Å off its site.", "At a charge of +2, HSE06 leaves a force of 0.9 eV/Å, net of any in the perfect cell, on an atom, so that state might gain up to some tenths of an eV by relaxing."]}, "run_times": {"this_property": ["Our DFT code, r²SCAN single point (24 atoms, 40 k-points): 13 s on 4 vCPUs (AMD EPYC).", "Our DFT code, HSE06 single point with band energies (24 atoms, 50 k-points, bands at 5 k-points): 3.5 min on 16 vCPUs (AMD EPYC).", "Our DFT code, r²SCAN single point with band energies (24 atoms, 96 k-points, bands at 4 k-points): 9 s on 16 vCPUs (AMD EPYC).", "Our DFT code, r²SCAN DFPT Γ-point phonons, permittivity and Born charges with their ground state (24 atoms, 64 k-points, 64-point k-mesh for the density and further k-points of its own for the field's response): 1.7 min on 16 vCPUs (AMD EPYC).", "pydefect, finite-size charge corrections, 23 runs: 2 to 4 s each on 4 vCPUs, summing to 57 s.", "Its runs, timed or not, include those on the perfect crystal, and the semilocal search for the defect's structures."]}}